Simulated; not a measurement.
{"formula": "Sr2YSbO6", "space_group": "P2_1/c", "property": "point defect", "of": {"defect": "Y on Sr's site"}, "method": {"name": "r²SCAN supercell at one k-point, searched from several starting structures in PBEsol, corrected for its size, and set against HSE06's band edges", "program": "VASP 6.6.1, with our DFT code for the band edges and the permittivity, and pydefect 0.10.1 for the correction"}, "notes": ["Charges from +1 to −1 were calculated, in a supercell of 80 atoms whose images lie 11.6 Å apart. There, at one mean-value k-point, away from Γ, VASP relaxed eleven defect structures with PBEsol, and then, with r²SCAN, the best at each charge that the defect held. A relaxation stops, often at its first step in the second functional, once it is predicted to gain under 4 meV more in the first or 8 meV in the second, and that gain is counted. One that runs out of steps may have up to 50 meV left. The size correction (after Kumagai and Oba) uses a static permittivity of 15.4 to 17.5 by axis.", "Only the nearest neighbours are listed, so longer bonds may be left out. Where Y has a partly filled d shell, its levels are less sure, since r²SCAN misplaces such a shell. HSE06 often makes so wide a gap too narrow, by a few tenths of an eV or, in the widest, by over 2 eV, so levels may lie further from one edge or both than is given, and one just inside the true gap may be missed. The edges' error also passes into the formation energies of charged states, and of those with a shallow or localised carrier.", "The remaining notes are on the crystal's structure and ground state.", "The gap in r²SCAN is typically 20 to 30% too narrow, by our tests."], "caution": "Some of these results are doubtful; see the notes after them.", "values": {"host_band_gap_eV": 5.77, "stable_charges": null, "transition_levels": [{"charges": "+1/0", "above_valence_band_eV": null, "below_conduction_band_eV": null}, {"charges": "0/-1", "above_valence_band_eV": null, "below_conduction_band_eV": null}], "formation_energy_with_fermi_level_at_valence_band_top_eV": {"+1": -2.45, "0": null, "-1": 6.98}, "formation_energy_with_fermi_level_in_mid_gap_eV": 0.44, "growth_for_these_energies": {"favours_the_defect": "most", "chemical_potentials_from_elements_at_0_K_eV": {"Y": -5.67, "Sr": -3.87}, "in_equilibrium_with": ["elemental Sb", "solid Y₃SbO₇ from the Materials Project", "solid Y₂O₃ from the Materials Project"]}, "opposite_growth": {"chemical_potentials_from_elements_at_0_K_eV": {"Y": -8.52, "Sr": -4.85}, "in_equilibrium_with": ["O₂ gas at 1000 K and 1 bar", "solid Sr₆Sb₂O₁₁ (structure by analogy)"], "adds_to_formation_energy_eV": 1.87}, "unpaired_electrons": {"+1": 0, "0": 1, "-1": 0}}, "structure": {"cell": {"a": 5.814, "b": 5.865, "c": 10.07, "beta": 125.03}, "sites": [["Sr", "4e", 0.2583, 0.0328, 0.7505], ["Y", "2a", 0, 0, 0], ["Sb", "2d", 0.5, 0, 0.5], ["O", "4e", 0.1893, 0.0201, 0.2651], ["O", "4e", 0.2683, 0.7008, 0.039], ["O", "4e", 0.3438, 0.228, 0.0414]], "relaxed_in": "r²SCAN", "starting_structure": "a calculated one from the Materials Project"}, "ground_state": {"method": "r²SCAN", "program": "our DFT code", "energy_above_hull_meV_per_atom": 0, "magnetic_order": "none"}, "notes_on_the_results": {"notes": ["Aligned by the mean electrostatic potential, HSE06's valence-band top lies 0.80 eV below r²SCAN's, and its conduction-band bottom 0.23 eV above r²SCAN's, whose gap is 4.74 eV with the supercell's settings. These values leave out spin–orbit coupling, which hardly changes the ground state's gap. Unless it is said below, a deep level stays put while those edges move, so its depth changes by that edge's shift.", "The charges' crossing (+1/−1) lies 4.71 eV above the valence-band top.", "At a charge of +1, it has 8 O at 2.35 to 2.86 Å, where Sr had 8 O at 2.53 to 2.93 Å. At a charge of −1, it has 8 O at 2.07 to 3.07 Å, where Sr had 8 O at 2.53 to 2.93 Å, and one O atom has moved 0.9 Å towards the defect's site. At a charge of 0 the defect has the localised electron. 30% of its orbital is on one Sb, with 52% in all on six O nearby. The Sb's 6 bonds to O, of 1.98 to 2.02 Å, lengthen by between 0.08 and 0.18 Å.", "The following capture's numbers are only for information, and aren't settled, since the energy of one of its two charges isn't. At a charge of 0 the defect can capture a hole from the valence-band top, which frees 4.53 eV. The atoms then move, by 1.9 amu^½ Å in mass-weighted distance, and give 1.51 eV to phonons, so the emission peaks at 3.01 eV. Of that relaxation, 0.36 eV is the correction for the cell's size, mostly for the ions' polarisation beyond it. The motion and its forces are only those within the cell. By the forces that set off that motion, the phonons' mean energy is 71 meV, and so the Huang–Rhys factor is 21. That makes the band 0.77 eV wide at half its height in the cold, and 0.82 eV at 300 K. The two states' parabolas cross 1.5 eV up, which is the classical barrier to capture without light. Any error in HSE06's gap passes into these energies.", "At a charge of 0 the electron is loosely trapped. In our tests such ones came out up to 1.1 eV deeper than in HSE06, so that charge's energy and levels aren't settled.", "These numbers aren't settled, and are only for information. The charges that came out stable are +1, 0 and −1. With the Fermi level at the valence-band top, the formation energy came out at 2.08 eV at a charge of 0. A localised carrier's energy is from an orbital of the distorted cell without it, and moves with its band edge from r²SCAN to HSE06. Counted from the valence-band top, the runs put the level (+1/0) at 4.53 eV and the level (0/−1) at 4.90 eV.", "O₂ is taken as no richer than at 1000 K and 1 bar, and all else is at 0 K. With the Fermi level less than 2.45 eV above the valence-band top its energy is below zero, so it would form until it had pushed the Fermi level back.", "The remaining notes are on the crystal's structure and ground state.", "Learned potentials relaxed some other structures of this formula and put them higher, and DFT didn't calculate them, so one may still be lower."], "on_the_method": {"known_error": "This sort of defect wasn't checked systematically, but donors' levels deeper than 0.1 eV were 0.4 eV from measured ones on average, and anion vacancies' 0.6 eV; formation energies were 0.5 eV off for Schottky and Frenkel pairs, nearly all in halides, and a like calculation of neutral oxygen vacancies was 0.8 eV off."}}, "run_times": {"this_property": ["Our DFT code, r²SCAN single point (20 atoms, 36 k-points): 12 s on 4 vCPUs (AMD EPYC).", "Our DFT code, HSE06 single point with band energies (20 atoms, 24 k-points, bands at 4 k-points): 97 s on 16 vCPUs (AMD EPYC).", "Our DFT code, r²SCAN single point with band energies (20 atoms, 64 k-points, bands at 4 k-points): 16 s on 4 vCPUs (AMD EPYC).", "Our DFT code, r²SCAN DFPT Γ-point phonons, permittivity and Born charges with their ground state (20 atoms, 36 k-points, further k-points of its own for the field's response): 40 s on 16 vCPUs (AMD EPYC).", "pydefect, finite-size charge corrections, 18 runs: 2 to 3 s each on 4 vCPUs, summing to 48 s.", "Its runs, timed or not, include those on the perfect crystal, and any on an element, but not those behind its hull of competing phases."]}}